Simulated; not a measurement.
{"formula": "Os2B3", "space_group": "P6_3/mmc", "property": "Seebeck coefficient against doping and temperature", "of": {"carriers": "holes"}, "method": {"name": "Boltzmann equation at a constant relaxation time, on r²SCAN's bands with spin–orbit coupling", "program": "The DFT code and BoltzTraP2 26.3.1", "known_error": "In our tests on six undoped semimetals at 300 K, it had the wrong sign in four, and missed the measured coefficients by 9 to 177 μV/K. In later tests with the DFT code on ScAs and WSi₂, whose bands overlap by over 1 eV, it had the right signs, and missed their small coefficients by up to 7 μV/K. Our only test on a doped crystal whose bands overlap by over 0.1 eV in r²SCAN was Cu₃SbSe₄, which is really a semiconductor, and there it missed measured coefficients by up to 340 μV/K."}, "notes": ["Each mass is that of one parabolic band with as many holes and the same conductivity or Seebeck coefficient. Those are of the holes alone, and count the undoped crystal's own among them.", "The values without an axis are for grains of all orientations side by side.", "While one sign of carrier conducts, the coefficient depends on how the relaxation time changes with energy, and not on its length. The second set of values has scattering in proportion to the density of states, which in doped crystals missed measurements by more, nearly always falling short, and sometimes had the wrong sign. Among undoped semimetals it had the measured sign in CoSi, NbP, NbAs, TaAs and ScAs, but on r²SCAN's bands not in Fe₂VAl.", "Doping only moves the Fermi level in the static crystal's bands, which is crude at 10²¹ per cm³. Phonon drag and polarons are left out, and whether the crystal can be so doped or so heated isn't calculated."], "caution": "Some of these results are doubtful; see the notes after them.", "values": {"seebeck_coefficient_microvolt_per_K": null}, "structure": {"cell": {"a": 2.928, "c": 12.87}, "sites": [["Os", "4f", "1/3", "2/3", 0.6399], ["B", "2c", "1/3", "2/3", 0.25], ["B", "4f", "1/3", "2/3", 0.031]], "relaxed_in": "r²SCAN", "starting_structure": "a calculated one from the Materials Project"}, "ground_state": {"method": "r²SCAN", "program": "dft", "energy_above_hull_meV_per_atom": 0, "magnetic_order": "none"}, "notes_on_the_results": {"notes": ["The interpolation misses further points by about 16 meV, which is more than our check allows. So the figures are only a guide, and aren't counted as this crystal's values.", "The undoped crystal's own electrons and holes change the coefficient by 10 μV/K or more up to 10²¹ per cm³ at 300 K, up to 10²¹ at 600 K and up to 10²¹ at 900 K, and the second set's often at heavier doping and lower temperature too. Those values hang on the overlap, and on giving electrons and holes the same relaxation time. r²SCAN can close a real gap.", "The bands have an overlap of 2.70 eV, against an overlap of 2.77 eV without spin–orbit coupling. A narrow gap or an overlap can change much with the method, and these results with it.", "Within 0.3 eV of their top, the valence bands have maxima at a point near k = (0.45, 0.1, 0.5) (6 valleys) and at a point near k = (0.42, 0.17, 0) (6 valleys, 0.29 eV lower). Here k is in the reciprocal axes of the conventional cell. Valleys with a barrier of under 15 meV between them count as one.", "BoltzTraP2 interpolated the bands from 779 k-points that symmetry leaves distinct, and misses further points in and around the overlap by about 16 meV.", "If the real crystal has a gap, even HSE06 may leave it too narrow or closed, since the structure was relaxed without one, which can move the bonds that set it.", "The undoped values hang on the overlap, and the coefficient above all on the assumption that electrons and holes have the same relaxation time.", "The highest power factor is sought among the dopings of 10¹⁷ to 10²¹ per cm³ that give the coefficient the carriers' own sign, and leave the Fermi level within 0.5 eV of the overlap. At 300, 600 and 900 K its coefficient is under 100 μV/K in size, so the carriers' own conduction of heat would leave a poor thermoelectric."]}, "run_times": {"this_property": ["r²SCAN+SOC single point with band energies, 4 runs (10 atoms, 784 k-points): from 11 s (bands at 42 k-points) to 25 s (bands at 248 k-points) on 16 vCPUs (AMD EPYC), summing to 80 s.", "BoltzTraP2, band interpolation and Boltzmann transport (10 atoms, 11 bands, 779 irreducible k-points): 60 s on 4 vCPUs (Intel Xeon).", "BoltzTraP2, band interpolation and search for valleys (10 atoms, 11 bands, 779 irreducible k-points): 44 s on 4 vCPUs (Intel Xeon).", "Together these used 28 vCPU-minutes."]}}